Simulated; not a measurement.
{"formula": "CsNaMg2Sb2", "space_group": "P4mm", "property": "relaxed structure and formation energy", "method": {"name": "r²SCAN+rVV10", "program": "dft"}, "notes": ["A learned potential took the relaxation's first steps, and DFT finished it. No distortion of lower symmetry was looked for, except any that an order of spins or orbitals brings, so the crystal may be unstable against one.", "The values with spin–orbit coupling rest on a further run, with no atom moved. All the others leave it out.", "The hull is built from a list of measured and predicted phases of these elements, in the same method. Most of those were relaxed by a learned potential and then loosely by DFT, which in a few left the potential's cell as it was.", "A label such as Sb1 counts that element's sites, in the structure's order.", "The formation energy is relative to bcc Cs, bcc Na, hcp Mg and rhombohedral Sb.", "Our list of phases has no other structure of this formula, so none was compared.", "The gap in r²SCAN+rVV10 is typically 20 to 30% too narrow, by our tests.", "With spin–orbit coupling a gap in r²SCAN+rVV10 is usually too narrow, so it needn't be nearer the real one than the gap without."], "values": {"formation_energy_eV_per_atom": -0.664, "energy_above_hull_meV_per_atom": 36, "cohesive_energy_eV_per_atom": 2.52, "band_gap_eV": 1.25, "gap_is_direct": false, "least_direct_gap_eV": 1.32, "density_g_per_cm3": 3.66, "volume_Å3_per_atom": 33.9, "magnetic_order": "none", "formation_energy_with_spin_orbit_eV_per_atom": -0.664, "band_gap_with_spin_orbit_eV": 1.05, "least_direct_gap_with_spin_orbit_eV": 1.14, "dimensions_of_bonding": 3, "is_polar": true, "nearest_neighbours_Å": {"Mg–Sb": 2.86, "Na–Mg": 3.39, "Cs–Sb": 3.82}, "neighbours": {"Cs": "5 Sb (4 at 3.82 and 1 at 3.89 Å), 4 Mg at 4.18 Å, 4 Na at 4.64 Å and 4 Cs at 4.73 Å", "Na": "4 Mg at 3.39 Å, 4 Sb at 3.41 Å and 4 Cs at 4.64 Å [1 more Sb at 4.04 Å]", "Mg": "4 Sb (2 at 2.86 and 2 at 2.95 Å), 4 Mg at 3.34 Å, 2 Na at 3.39 Å and 2 Cs at 4.18 Å", "Sb1": "4 Mg at 2.95 Å, 4 Na at 3.41 Å and 1 Cs at 3.89 Å", "Sb2": "4 Mg at 2.86 Å and 4 Cs at 3.82 Å"}, "lowest_mixture_of_other_formulas": [{"formula": "CsMgSb", "space_group": "P4/nmm", "share_of_atoms": 0.5, "formation_energy_eV_per_atom": -0.757, "structure_is_by_analogy": true}, {"formula": "NaMgSb", "space_group": "P4/nmm", "share_of_atoms": 0.5, "formation_energy_eV_per_atom": -0.644, "structure_is_from": "the Materials Project"}], "energy_above_that_mixture_meV_per_atom": 36}, "structure": {"cell": {"a": 4.727, "c": 9.102}, "sites": [["Cs", "1a", 0, 0, 0], ["Na", "1b", 0.5, 0.5, 0.3539], ["Mg", "2c", 0.5, 0, 0.6214], ["Sb", "1a", 0, 0, 0.4273], ["Sb", "1b", 0.5, 0.5, 0.7978]], "relaxed_in": "r²SCAN+rVV10", "before_relaxation": {"source": "a calculated one from the Open Quantum Materials Database", "space_group": "P4mm", "cell": {"a": 4.75, "c": 9.237}, "sites": [["Cs", "1a", 0, 0, 0], ["Na", "1b", 0.5, 0.5, 0.3625], ["Mg", "2c", 0.5, 0, 0.6219], ["Sb", "1a", 0, 0, 0.4267], ["Sb", "1b", 0.5, 0.5, 0.7987]]}}, "notes_on_the_results": {"notes": ["No moments survive from a start with parallel spins.", "The band gap is indirect, from Z to Γ. The least direct gap lies at Γ."], "on_the_method": {"known_error": "On compounds with a large volume per atom in our tests, it missed measured formation enthalpies by 0.06 eV per atom and volumes by 1.7% on average. Its competing phases and elements may have used any of our builds. Put on one zero, their energies agreed within 0.13 meV per atom in nine of ten, but about one magnetic run in fifty ended in another state."}}, "run_times": {"relaxation_and_ground_state": ["The learned potential PET-MAD, first guess at the structure, which DFT may not use (6 atoms): 13 s on 4 vCPUs (AMD EPYC).", "r²SCAN+rVV10 single point, 3 runs (6 atoms): from 9 s (36 k-points) to 16 s (192 k-points) on 4 vCPUs (Intel Xeon), summing to 38 s.", "r²SCAN+rVV10 relaxation (6 atoms, 75 k-points, 5 steps): 14 s on 4 vCPUs (Intel Xeon).", "r²SCAN+rVV10 single point with band energies, 2 runs (6 atoms, 75 k-points): 11 s (bands at 12 k-points) and 15 s (bands at 59 k-points) on 4 vCPUs (Intel Xeon).", "r²SCAN+rVV10+SOC single point with band energies (6 atoms, 36 k-points, bands at 11 k-points): 22 s on 4 vCPUs (Intel Xeon).", "r²SCAN+rVV10+SOC single point with band energies (6 atoms, 36 k-points, with a search for the band edges over many further k-points): 5 s on 16 vCPUs (Intel Xeon).", "Together these used 8.9 vCPU-minutes."]}}